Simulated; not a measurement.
{"formula": "ZrSi2", "space_group": "Cmcm", "property": "the formation energy and the cohesive energy", "method": {"name": "the RPA on formation and cohesion, starting from the crystal as relaxed in r²SCAN", "program": "VASP 6.6.1", "as_run": ["VASP calculated the energy by the RPA, with exact exchange, on r²SCAN's orbitals, for the structure that r²SCAN relaxed, and moved no atom."], "by_quantity": ["formation energy: RPA; from hcp Zr", "cohesive energy: RPA"], "in_general": "Exact exchange plus correlation in the random-phase approximation (RPA), on r²SCAN's orbitals, for the relaxed crystal, its elements and most free atoms, without vibrations. It takes metals and magnets. In our tests it missed 41 measured formation enthalpies by 0.05 eV per atom on average, and r²SCAN by 0.07. Twelve light insulators' cohesive energies were 0.1 to 0.4 eV per atom below the measurements in Goldzak et al. (2022). VASP gives the exchange and correlation energies. In a second check, our DFT code repeats them for the crystal and most elements, but no free atom. Our own scripts combine and extrapolate runs with several cutoffs, k-meshes, boxes and frozen cores.", "caveats": ["The error is judged from the changes with the k-mesh and from tests against a second program. The cohesive energy's error also has an allowance for the free atoms, which is largest, and partly a guess, for an open d shell. Both errors leave out the RPA's own error.", "The RPA's orbitals, r²SCAN's and not PBEsol's, were chosen here partly because they matched measured energies and volumes slightly better, in tests that may have included this crystal."]}, "notes": ["VASP calculated the energy by the RPA, with exact exchange, on r²SCAN's orbitals, for the structure that r²SCAN relaxed, and moved no atom.", "The error is judged from the changes with the k-mesh and from tests against a second program. The cohesive energy's error also has an allowance for the free atoms, which is largest, and partly a guess, for an open d shell. Both errors leave out the RPA's own error. Between two forms of one formula the elements cancel, which usually leaves an error of 0.01 to 0.025 eV per atom. The calculations went as far as 84 k-points for ZrSi₂."], "structure": {"cell": {"a": 3.687, "b": 14.868, "c": 3.666}, "sites": [["Zr", "4c", 0, 0.1059, 0.25], ["Si", "4c", 0, 0.4483, 0.25], ["Si", "4c", 0, 0.7498, 0.25]], "relaxed_in": "r²SCAN", "starting_structure": "a measured one from the Crystallography Open Database"}, "values": {"formation_energy_by_the_RPA_in_eV_per_atom": "-0.62 (from hcp Zr)", "cohesive_energy_by_the_RPA_in_eV_per_atom": 5.58}, "notes_on_the_results": {"notes": ["Formation energy by the RPA: −0.62 ± 0.03 eV per atom, from hcp Zr (space group P6_3/mmc) and Si (space group Fd-3m), whose energies were found beforehand. Solid Zr and Si are as r²SCAN+rVV10 relaxed them.", "r²SCAN itself gives a formation energy of −0.658 eV per atom, from ω-Zr (space group P6/mmm, lower in r²SCAN than its usual form).", "Cohesive energy by the RPA: 5.58 ± 0.10 eV per atom, from free atoms, without zero-point motion. For comparison, it gives 5.9 ± 0.3 for hcp Zr and 4.46 for Si, in eV per atom.", "r²SCAN itself gives a cohesive energy of 5.67 eV per atom."], "on_the_method": {"uncertainty_of_the_calculation": {"formation energy": "0.03 eV per atom", "cohesive energy": "0.1 eV per atom"}}}, "run_times": {"this_calculation": ["Choice of k-meshes: 1 s on 4 vCPUs (Intel Xeon).", "VASP, r²SCAN ground state (6 atoms, 1,944 k-points): 3.8 min on 16 vCPUs (Intel Xeon).", "VASP, RPA@r²SCAN total energy with its ground state (6 atoms, 12 k-points, 460 eV cutoff, all bands, 307 eV response cutoff): 16 min on 32 vCPUs (Intel Xeon).", "VASP, EXX@r²SCAN energy with its ground state, 2 runs (6 atoms, 18 k-points): 37 to 46 s each on 16 vCPUs.", "VASP, RPA@r²SCAN total energy at reduced cutoffs with its ground state (6 atoms, 12 k-points, 380 eV cutoff, bands to 213 eV, 146 eV response cutoff): 96 s on 16 vCPUs (Intel Xeon).", "VASP, RPA@r²SCAN total energy at reduced cutoffs with its ground state, 2 runs (6 atoms, 380 eV cutoff, bands to 213 eV, 146 eV response cutoff): 7.7 min (48 k-points) and 24 min (84 k-points) on 32 vCPUs (Intel Xeon).", "Together these used 27 vCPU-hours."]}}